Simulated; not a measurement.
{"formula": "Ag2CdSiS4", "space_group": "I-42m", "property": "Seebeck coefficient against doping and temperature", "of": {"carriers": "holes"}, "method": {"name": "Boltzmann equation at a constant relaxation time, on r²SCAN's bands with spin–orbit coupling", "program": "The DFT code and BoltzTraP2 26.3.1", "known_error": "In our only tests with gaps over 1 eV in r²SCAN, on three oxides and TiCoSb, whose gaps reach 2.2 eV, it fell short of all 14 measured coefficients, typically by a third."}, "notes": ["BoltzTraP2 interpolated the bands from 154 k-points that symmetry leaves distinct, and misses further points near the edges by about 2 meV.", "Each mass is that of one parabolic band with as many holes and the same conductivity or Seebeck coefficient.", "While one sign of carrier conducts, the coefficient depends on how the relaxation time changes with energy, and not on its length. The second set of values has scattering in proportion to the density of states, which in doped crystals missed measurements by more, nearly always falling short, and sometimes had the wrong sign.", "Doping only moves the Fermi level in the static crystal's bands, which is crude at 10²¹ per cm³. Phonon drag and polarons are left out, and whether the crystal can be so doped or so heated isn't calculated.", "The remaining notes are on the crystal's structure and ground state.", "r²SCAN puts Cu's and Ag's filled d levels too high, so such a compound's gap is typically 0.6 to 1.1 eV too narrow, and can close."], "caution": "Some of these results are doubtful; see the notes after them.", "values": {"net_doping_per_cm3": [1e+18, 1e+19, 1e+20, 1e+21], "seebeck_coefficient_microvolt_per_K": {"300 K": [597, 399, 201, 62], "600 K": [678, 480, 284, 122], "900 K": [735, 538, 342, 162]}, "seebeck_coefficient_with_scattering_by_density_of_states_microvolt_per_K": {"300 K": [582, 383, 185, -3], "600 K": [633, 434, 235, 43], "900 K": [628, 476, 278, 88]}, "seebeck_coefficient_by_axis_microvolt_per_K": {"a": {"300 K": [596, 398, 200, 54], "600 K": [671, 473, 277, 110], "900 K": [725, 528, 331, 150]}, "c": {"300 K": [906, 712, 532, 228], "600 K": [917, 718, 512, 252], "900 K": [876, 685, 483, 261]}}, "conductivity_over_relaxation_time_1e18_per_ohm_m_s": {"300 K": [0.023, 0.23, 2.3, 18], "600 K": [0.02, 0.2, 2.0, 16], "900 K": [0.016, 0.16, 1.6, 14]}, "conductivity_over_relaxation_time_by_axis_1e18_per_ohm_m_s": {"a": {"300 K": [0.035, 0.35, 3.4, 26], "600 K": [0.029, 0.29, 2.9, 22], "900 K": [0.023, 0.23, 2.2, 18]}, "c": {"300 K": [0.00016, 0.0016, 0.02, 2.7], "600 K": [0.0017, 0.017, 0.19, 4.0], "900 K": [0.0033, 0.033, 0.34, 4.4]}}, "undoped_seebeck_coefficient_microvolt_per_K": {"900 K": -575}, "undoped_seebeck_coefficient_with_scattering_by_density_of_states_microvolt_per_K": {"900 K": -764}, "undoped_seebeck_coefficient_by_axis_microvolt_per_K": {"a": {"900 K": -512}, "c": {"900 K": -759}}, "undoped_conductivity_over_relaxation_time_1e18_per_ohm_m_s": {"900 K": 0.0014}, "undoped_conductivity_over_relaxation_time_by_axis_1e18_per_ohm_m_s": {"a": {"900 K": 0.0016}, "c": {"900 K": 0.0011}}, "undoped_carriers_of_each_sign_per_cm3": {"900 K": 1.1e+16}, "fermi_level_below_the_valence_band_top_eV": {"300 K": [-0.13, -0.07, 0.0, 0.15], "600 K": [-0.3, -0.18, -0.05, 0.11], "900 K": [-0.5, -0.32, -0.14, 0.07]}, "conductivity_mass_in_electron_masses": {"300 K": [1.2, 1.2, 1.2, 1.5], "600 K": [1.4, 1.4, 1.4, 1.7], "900 K": [1.7, 1.7, 1.8, 2.1]}, "seebeck_mass_in_electron_masses": {"300 K": [2.2, 2.2, 2.1, 2.1], "600 K": [2.1, 2.1, 2.1, 2.3], "900 K": [2.2, 2.2, 2.2, 2.3]}, "highest_power_factor_over_relaxation_time_1e10_W_per_m_K2_s": {"300 K": 9.6, "600 K": 24, "900 K": 36}, "doping_at_that_power_factor_per_cm3": {"300 K": 1e+20, "600 K": 1e+21, "900 K": 1e+21}, "seebeck_coefficient_at_that_power_factor_microvolt_per_K": {"300 K": 169, "600 K": 122, "900 K": 162}, "gap_of_these_bands_eV": 1.4}, "structure": {"cell": {"a": 5.548, "c": 11.576}, "sites": [["Ag", "4d", 0, 0.5, 0.25], ["Cd", "2a", 0, 0, 0], ["Si", "2b", 0, 0, 0.5], ["S", "8i", 0.2173, 0.2173, 0.3884]], "relaxed_in": "r²SCAN", "starting_structure": "a calculated one, made by putting other elements into a structure from the Materials Project or the Crystallography Open Database and relaxing it with the learned potential PET-OMat"}, "ground_state": {"method": "r²SCAN", "program": "dft", "energy_above_hull_meV_per_atom": 14, "magnetic_order": "none"}, "notes_on_the_results": {"notes": ["The bands have a gap of 1.40 eV, against a gap of 1.41 eV without spin–orbit coupling.", "Within 0.3 eV of their top, the valence bands have maxima at the zone-boundary point k = (0.5, 0.5, 0) (one valley), at Γ (one valley, 0.13 eV lower), at a point near k = (0.57, 0, 0.01) (4 valleys, in one spin–orbit branch, 0.17 eV lower), at Γ (one valley, 0.17 eV lower) and further off at other points. Here k is in the reciprocal axes of the conventional cell. Valleys with a barrier of under 15 meV between them count as one. Where the coupling parts the spins, a valley that is named for a point may lie beside it.", "At 900 K and light doping, the undoped crystal's own electrons and holes shrink the second set's values, which then hang on the gap.", "The undoped values hang on the gap, and the coefficient above all on the assumption that electrons and holes have the same relaxation time. At 900 K they hold only for a perfect crystal, since a real one's defects can outnumber so few carriers. At 900 K the coefficient can be tens of μV/K off, since the sums count no state over 18 kT from the Fermi level. At 300 and 600 K the gap is too wide for the sums to give them.", "The values without an axis are for grains of all orientations side by side. It can conduct under 5% as well along c as it does at best, so the coefficient there is of little use, and a few carriers of the other sign can set it.", "The highest power factor is sought among the dopings of 10¹⁷ to 10²¹ per cm³ that give the coefficient the carriers' own sign, and leave the Fermi level within 0.5 eV of the gap. At 600 and 900 K it is still rising at one of those limits.", "The remaining notes are on the crystal's structure and ground state.", "The crystal lies 14 meV per atom above another structure of this formula, one built by analogy with a form of Li₂CdSiS₄, in space group Pmn2_1."]}, "run_times": {"this_property": ["r²SCAN+SOC single point with band energies, 3 runs (8 atoms, 75 k-points): from 17 s (bands at 27 k-points) to 29 s (bands at 109 k-points) on 16 vCPUs (Intel Xeon), summing to 68 s.", "r²SCAN+SOC single point with band energies (8 atoms, 75 k-points, bands at 3 k-points): 18 s on 4 vCPUs (Intel Xeon).", "BoltzTraP2, band interpolation and Boltzmann transport (8 atoms, 10 bands, 154 irreducible k-points): 9 s on 4 vCPUs (AMD EPYC).", "BoltzTraP2, band interpolation and search for valleys (8 atoms, 10 bands, 154 irreducible k-points): 7 s on 4 vCPUs (AMD EPYC).", "Together these used 20 vCPU-minutes."]}}